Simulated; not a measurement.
{"formula": "YZnAl", "space_group": "P6_3/mmc", "property": "optical response and colour of a metal", "method": {"name": "r²SCAN", "program": "dft", "known_error": "In our tests on 21 metals, its reflectance near 633 nm missed the measured one by 4 percentage points in the median, but by 19 to 28 in copper, TiN and AuAl₂, and in an earlier test by 38 in VN."}, "notes": ["The spectrum is that of independent particles, without local fields or spin–orbit coupling. The free electrons' damping isn't calculated, but taken as 0.1 eV. The transitions between bands are smeared by 0.1 eV, and their lifetimes, which would smooth peaks and dips, are left out.", "A reflectance is a flat surface's at normal incidence, and the colour is that of its mirror reflection in daylight. They and ε are means over polarisations. The film is free-standing and has that mean ε, and the sunlight is AM1.5G. The sphere is far smaller than the wavelength, and a value for a range is a mean over photon energy. The dip is the lowest clear local minimum from 390 to 750 nm, and its place is only rough.", "The lowest plasmon is taken as the first energy at which ε₁ rises through zero with an ε₂ under 2, or under 5 if that zero is sharp. The strongest peak of energy loss can lie far higher. Over 8 eV ε₁ often grazes zero, so the plasmon can be many eV wide, and another zero could have counted. Its energy hasn't been tested against measurement.", "The remaining notes are on the crystal's structure and ground state.", "A real form can lie above another if it is made at high pressure or temperature. DFT can also misrank two forms, as r²SCAN puts rutile above anatase, and hcp Co above bcc."], "caution": "The crystal's structure or ground state is in some doubt; see the notes after the results.", "structure": {"cell": {"a": 4.435, "c": 7.279}, "sites": [["Y", "2a", 0, 0, 0], ["Zn", "2c", "1/3", "2/3", 0.25], ["Al", "2d", "1/3", "2/3", 0.75]], "relaxed_in": "r²SCAN", "starting_structure": "a calculated one from the Materials Project"}, "values": {"unscreened_plasma_energy_of_free_electrons_eV": 4.31, "least_unscreened_plasma_energy_over_polarisations_eV": 3.67, "polarisation_of_plasmon_and_onset": "across c", "lowest_plasmon_eV": 13.64, "interband_onset_eV": null, "reflectance_percent": {"450 nm": 36, "550 nm": 42, "633 nm": 51, "650 nm": 53}, "permittivity_at_633_nm": {"ε1": -3.5, "ε2": 11}, "dip_in_reflectance": {"wavelength_nm": 480, "reflectance_percent": 31}, "interband_ε2": {"0.5 eV": 30, "0.75 eV": 14, "1 eV": 15, "1.25 eV": 29, "1.5 eV": 20, "2 eV": 11, "3 eV": 13, "5 eV": 8.3}, "plasmonic_quality_−ε1/ε2_at_633_nm": 0.31, "colour_CIELAB": {"L*": 71, "a*": 8, "b*": 8, "C*": 11}, "sunlight_absorbed_by_an_opaque_piece_percent": 45, "daylight_through_a_10_nm_film_percent": 44, "width_of_hyperbolic_range_eV": 0.0, "absorption_of_a_small_sphere_in_water_um2_per_um3": {"400 to 700 nm": 19, "700 to 1350 nm": 6.6}, "mean_interband_ε2_from_800_to_2500_nm": 20}, "ground_state": {"method": "r²SCAN", "program": "dft", "energy_above_hull_meV_per_atom": 9, "magnetic_order": "none"}, "notes_on_the_results": {"notes": ["The free electrons' plasma energy is 4.31 eV (4.6 across c and 3.7 along c). The plasmon is given for light polarised across c, where the crystal conducts best. That polarisation's ε₁ first rises through zero at 0.93 eV, but with an ε₂ of 13 that is too damped to count as a plasmon. The lowest zero that is sharp, or has little loss, is the plasmon at 13.64 eV.", "Up to 8 eV, the mean ε₂ of the transitions between bands has local peaks of 30 at 1.3 eV and 16 at 4.1 eV. For light polarised across c, the ε₂ of the transitions between bands is already over 1 at 0.3 eV, the lowest energy that is looked at, so no onset is given. A clear window, in which it stays under 1 just above the plasmon, is looked for only where the plasmon lies under 5 eV.", "At 633 nm, depending on the polarisation, it reflects 47% across c and 57% along c, a contrast of 10 points.", "Between 0.5 and 5 eV, a small sphere of it in water absorbs with its most prominent peak at 2.40 eV, where its cross-section for each volume is 24 μm² per μm³ and ε is −3.4 + 8.0i for the polarisation that absorbs most. By 5 eV that cross-section has risen further, to 63. The sphere's plasmon needs ε₁ near −3.5 and a small ε₂.", "From 3.02 eV to 4.09 eV, ε₁ is negative for one polarisation and positive for another, and that is the widest of several such stretches. But to count as hyperbolic it has to be larger in size than ε₂ in both, and no such range is 0.05 eV wide. Within that stretch it comes nearest at 3.90 eV, where ε is 4.4 + 17i across c and −2.6 + 10i along c.", "The remaining notes are on the crystal's structure and ground state.", "The crystal lies 9 meV per atom above another structure of this formula, one built by analogy with a form of HoRhAl, in space group Pnma."]}, "run_times": {"this_property": ["r²SCAN single point with independent-particle optics (6 atoms, 600 k-points, 46 empty bands): 8.2 min on 4 vCPUs (AMD EPYC)."]}}